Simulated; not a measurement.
{"formula": "SrCaGe2", "space_group": "Pmc2_1", "property": "orbital make-up of the electronic states", "method": {"name": "r²SCAN, with Löwdin's projections of the states", "program": "our DFT code", "known_error": "In our tests on 61 crystals, our DFT code and VASP agreed within 0.05 eV on a centre and 1 point on a share nine times in ten, but another choice of orbitals often changes a share by 10 to 60% of itself, and typically moves a centre by 0.1 eV, or by 0.3 for an early metal's d and 0.7 for a metal's p."}, "notes": ["Our DFT code projects the states on free atoms' orbitals, made orthogonal by Löwdin's method, and our own script averages over energy, so counts and shares are approximate.", "A shell's centre is the mean energy of the middle 80% of its filled states, over all its element's atoms, and its marks are the means around their 10% and 90% points. Its count includes its share of the bonds, so a formally empty shell has one too.", "Energies are from the Fermi level, and states are counted down to −17 eV. A shell may have gaps between its marks, so its centre is a mean and needn't be a level. Weight in a distant band can pull a mark far out, and the centre too.", "Densities of states are of both spins, and are converged to about 5%, except beside narrow peaks and in dips. Those at the Fermi level are averaged over about 0.1 eV, so beside a steep edge they take in its tail.", "The rest of the states lies in shells that aren't named, such as most elements' outer s, or in no orbital, as between the atoms. Most metals' empty p shells aren't projected on, so their neighbours' counts and shares take in part of that weight.", "The empty d shells of Sr and Ca are projected on for the shares, and not for the counts.", "The d shells of Sr and Ca are wide enough to take in part of the neighbours' states, so their weight at the Fermi level can be too high."], "structure": {"cell": {"a": 4.082, "b": 6.016, "c": 8.697}, "sites": [["Sr", "2a", 0, 0.133, 0], ["Ca", "2b", 0.5, 0.367, 0.3626], ["Ge", "2a", 0, 0.3797, 0.6406], ["Ge", "2b", 0.5, 0.1405, 0.7182]], "relaxed_in": "r²SCAN", "starting_structure": "a calculated one from the Alexandria database"}, "values": {"filled_shells": {"Ge 4s": {"electrons_per_atom": 1.6, "centre_eV": -8.61, "lower_mark_eV": -10.7, "upper_mark_eV": -5.2}, "Ge 4p": {"electrons_per_atom": 3.6, "centre_eV": -2.51, "lower_mark_eV": -5.8, "upper_mark_eV": -1.0}}, "states_at_the_fermi_level_per_eV_per_atom": 0.32, "mean_states_per_eV_per_atom_in_ranges_from_the_fermi_level": {"−1.5 to 0 eV": 0.31, "−0.3 to 0 eV": 0.2, "0 to 0.3 eV": 0.45, "0 to 1.5 eV": 0.56}, "shares_at_the_fermi_level_percent": {"Sr 4d": 35, "Ge 4p": 29, "Ca 3d": 22, "Ge 4s": 4, "the rest": 10}, "states_at_the_fermi_level_per_eV_per_atom_of_its_element": {"Sr 4d": 0.44, "Ca 3d": 0.28, "Ge 4s": 0.025, "Ge 4p": 0.18}}, "ground_state": {"method": "r²SCAN", "program": "our DFT code", "energy_above_hull_meV_per_atom": 29, "magnetic_order": "none"}, "notes_on_the_results": {"notes": ["Within 1.5 eV of the Fermi level the density of states, per eV and atom and averaged over about 0.1 eV, is highest (0.71) at +0.40 eV. Within 1.5 eV of the Fermi level it is lowest (0.16) at −0.30 eV."]}, "run_times": {"this_property": ["Our DFT code, r²SCAN single point with density of states, 2 runs (8 atoms, 216 k-points, 1,408-point k-mesh for the density of states): 39 to 40 s each on 16 vCPUs (AMD EPYC).", "Of these, the runs added for the analysis of the shells (methods run: r²SCAN) used 11 vCPU-minutes.", "Of these, the runs added for the analysis of the Fermi level (methods run: r²SCAN) used 10 vCPU-minutes.", "A calculation may also rest on runs that weren't added for it."]}}